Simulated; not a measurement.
{"formula": "In3Se2", "space_group": "Fdd2", "property": "relaxed structure and formation energy", "method": {"name": "r²SCAN+rVV10", "program": "dft"}, "notes": ["The hull is built from a list of measured and predicted phases of these elements, in the same method. Most of those were relaxed by a learned potential and then loosely by DFT, which in a few left the potential's cell as it was.", "The states at the Fermi level are averaged over about 0.1 eV.", "A label such as In1 counts that element's sites, in the structure's order.", "The formation energy is relative to fcc In and trigonal Se."], "caution": "Some of these results are doubtful; see the notes after them.", "structure": {"cell": {"a": 12.153, "b": 13.125, "c": 6.391}, "sites": [["In", "8a", 0, 0, 0], ["In", "16b", 0.0522, 0.1451, 0.4595], ["Se", "16b", 0.1034, 0.1922, 0.8751]], "relaxed_in": "r²SCAN+rVV10", "before_relaxation": {"source": "a calculated one from the Alexandria database", "space_group": "Fdd2", "cell": {"a": 12.419, "b": 13.533, "c": 6.411}, "sites": [["In", "8a", 0, 0, 0], ["In", "16b", 0.0498, 0.1407, 0.4681], ["Se", "16b", 0.1026, 0.1951, 0.8867]]}}, "values": {"formation_energy_eV_per_atom": -0.425, "energy_above_hull_meV_per_atom": 99, "cohesive_energy_eV_per_atom": 3.09, "band_gap_eV": 0.0, "states_at_fermi_level_per_eV_per_atom": 0.15, "unenhanced_sommerfeld_coefficient_mJ_per_K2_per_mol_of_atoms": 0.36, "density_g_per_cm3": 6.55, "volume_Å3_per_atom": 25.49, "magnetic_order": "none", "dimensions_of_bonding": 3, "is_polar": true, "nearest_neighbours_Å": {"In–Se": 2.8}, "neighbours": {"In1": "4 Se (2 at 2.93 and 2 at 3.08 Å) and 4 In (2 at 3.08 and 2 at 3.56 Å)", "In2": "4 Se at 2.80 to 3.09 Å and 4 In (1 at 3.08, 2 at 3.47 and 1 at 3.56 Å)", "Se": "6 In at 2.80 to 3.09 Å"}, "lowest_mixture_of_other_formulas": [{"formula": "InSe", "space_group": "R3m", "share_of_atoms": 0.8, "formation_energy_eV_per_atom": -0.654, "structure_is_from": "the Materials Project"}, {"formula": "In", "share_of_atoms": 0.2}], "energy_above_that_mixture_meV_per_atom": 99}, "notes_on_the_results": {"notes": ["DFT reaches this structure both by itself and after a learned potential has taken the relaxation's first steps. No distortion of lower symmetry was looked for, except any that an order of spins or orbitals brings, so the crystal may be unstable against one.", "Through its 4 Se, In1 shares faces with 2 In, edges with 2 In, and corners with 10 In (In–Se–In 104 to 175°). Through its 4 Se, In2 shares a face with 1 In, edges with 4 In, and corners with 9 In (In–Se–In 87 to 175°).", "Another structure of this formula, one from Alexandria in space group R-3m, lies 57 meV per atom below the crystal. That structure has a formation energy of −0.482 eV per atom and 26.2 Å³ per atom, and is listed with 5 atoms in its primitive cell. On its own mesh of k-points, that structure's gap is zero in r²SCAN+rVV10.", "No moments survive from a start with parallel spins.", "Its electrons could fill whole bands, but these overlap the next by at least 1.01 eV."], "on_the_method": {"known_error": "On compounds with a large volume per atom in our tests, it missed measured formation enthalpies by 0.06 eV per atom and volumes by 1.7% on average. Its competing phases and elements may have used any of our builds. Put on one zero, their energies agreed within 0.13 meV per atom in nine of ten, but about one magnetic run in fifty ended in another state."}}, "run_times": {"relaxation_and_ground_state": ["The learned potential PET-MAD, first guess at the structure, which DFT may not use (10 atoms): 13 s on 4 vCPUs (AMD EPYC).", "r²SCAN+rVV10 single point, 3 runs (10 atoms): from 17 s to 18 s (both of those: 32 k-points, spin-polarised) on 4 vCPUs (AMD EPYC), summing to 52 s.", "r²SCAN+rVV10 single point, 2 runs (10 atoms): 12 s (360 k-points) and 12 s (160 k-points, spin-polarised, light settings) on 16 vCPUs (AMD EPYC).", "r²SCAN+rVV10 relaxation, 2 runs (10 atoms): 12 s (60 k-points, 7 steps) and 20 s (192 k-points, 8 steps) on 16 vCPUs (AMD EPYC).", "r²SCAN+rVV10 single point with band energies (10 atoms, 192 k-points, bands at 160 k-points): 18 s on 16 vCPUs (AMD EPYC).", "Together these used 24 vCPU-minutes."]}}